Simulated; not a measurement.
{"material": "amorphous Ti₆₃Si₂₄La₁₃ oxide", "nominal_atomic_percent": {"La": 4.43, "O": 65.93, "Si": 8.18, "Ti": 21.47}, "how_its_cells_were_made": "The learned potential PET-MAD-S 1.6 cooled 6 melts of about 98 atoms (starting temperature 3300 to 3900 K) at 73 to 87 K/ps, with its pressure corrected to DFT's, to 45% of their starting temperature, and then to 300 K in a few ps. VASP, in r²SCAN+rVV10 without spin, then relaxed each glass's atoms and volume at 0 K. Springs kept the hot anions from pairing. So fast a quench leaves more disorder than a real glass has, and the composition may really crystallise or unmix.", "cell": "Number 6 of 6. One cell's values scatter about the glass's.", "atoms_in_the_cell": {"La": 4, "O": 64, "Si": 8, "Ti": 21}, "structure": {"method": "A learned potential's quench, last relaxed in r²SCAN+rVV10 by our DFT code.", "cubic_cell_side_angstrom": 10.693, "positions_angstrom": {"La": [[0.68, 9.27, 4.44], [8.53, 0.56, 3.14], [3.57, 6.79, 6.36], [4.78, 0.3, 2.48]], "O": [[6.9, 1.23, 9.56], [3.85, 3.01, 9.24], [5.35, 1.1, 7.23], [9.07, 3.2, 8.81], [7.32, 7.02, 2.39], [4.72, 1.79, 0.54], [3.62, 4.35, 0.66], [6.84, 10.33, 5.44], [7.9, 7.77, 6.64], [2.59, 1.56, 2.12], [1.02, 7.15, 9.36], [4.81, 6.35, 2.74], [10.46, 4.81, 9.9], [9.13, 8.98, 3.59], [7.84, 5.98, 9.49], [7.63, 2.36, 6.31], [4.55, 4.98, 7.7], [8.97, 1.61, 0.47], [5.87, 7.45, 4.85], [2.62, 9.05, 3.15], [8.72, 4.35, 1.31], [1.21, 2.76, 4.0], [7.0, 5.25, 6.93], [5.92, 5.11, 0.33], [3.17, 0.81, 8.15], [1.63, 4.38, 8.11], [10.11, 9.46, 6.74], [9.88, 6.09, 2.93], [6.2, 3.27, 8.41], [9.61, 8.06, 8.66], [6.73, 4.43, 2.97], [10.14, 1.32, 5.43], [2.83, 2.52, 6.39], [9.29, 3.15, 3.78], [0.21, 0.6, 2.88], [4.3, 9.41, 6.2], [6.57, 1.61, 3.68], [0.98, 10.12, 8.63], [0.42, 8.37, 2.03], [5.31, 7.6, 7.64], [9.01, 7.25, 0.49], [7.08, 0.1, 1.35], [8.96, 0.61, 7.85], [4.61, 10.42, 9.76], [3.53, 6.15, 9.52], [1.46, 7.8, 6.45], [5.55, 8.95, 2.74], [2.57, 7.4, 0.89], [10.54, 3.88, 6.03], [0.51, 2.13, 7.92], [6.66, 9.56, 8.06], [8.49, 9.9, 9.97], [2.2, 9.9, 0.68], [3.13, 8.57, 9.13], [0.51, 2.92, 1.4], [3.1, 4.99, 5.04], [9.54, 5.77, 7.51], [8.48, 5.66, 4.97], [4.29, 1.14, 4.79], [2.01, 1.61, 10.11], [4.18, 3.4, 3.07], [1.71, 0.05, 6.05], [5.35, 3.43, 5.73], [6.03, 7.88, 10.44]], "Si": [[5.83, 4.2, 7.1], [5.9, 7.49, 3.2], [8.25, 6.16, 6.49], [10.48, 2.83, 4.85], [7.86, 0.51, 0.02], [2.51, 7.28, 9.98], [1.07, 1.91, 2.56], [1.98, 8.67, 1.73]], "Ti": [[3.59, 3.37, 4.84], [7.14, 6.59, 0.34], [8.49, 4.82, 3.32], [3.14, 2.55, 0.6], [8.5, 9.48, 8.17], [2.3, 2.67, 8.1], [9.6, 6.42, 9.6], [7.83, 2.16, 8.08], [5.12, 4.67, 2.17], [0.63, 8.44, 7.9], [9.74, 3.37, 0.32], [0.06, 0.56, 7.02], [4.58, 4.72, 9.72], [5.23, 8.71, 9.05], [6.24, 8.77, 6.17], [9.37, 7.65, 2.33], [2.47, 10.54, 9.69], [10.53, 4.12, 7.86], [6.2, 1.5, 5.41], [5.03, 1.41, 8.99], [3.54, 0.36, 6.3]]}}, "density": {"method": "The volume that VASP's r²SCAN+rVV10 gave after the learned potential's quench.", "known_error": "It was 4% from the measured density (root mean square) in 45 oxide glasses and dense films.", "g_per_cm3": 3.82}, "thermal_conductivity": {"method": "Calculated by the harmonic theory of Allen and Feldman, in r²SCAN+rVV10 without spin, by our plane-wave PAW DFT code. That relaxed the cell's atoms again at its volume, to 0.003 eV/Å, and found its force constants by perturbation theory, at 500 eV and Γ. They were interpolated to 4×4×4 wavevectors, with the long-ranged forces of the Born charges. A mode's diffusivity sums its couplings to the others by the heat flux, and we gave that sum's delta function a Gaussian's standard deviation of 1.3 meV, which is four spacings of the lower half of the modes. The modes have Bose–Einstein statistics, and the structure is frozen at every temperature. Anharmonicity, the long free paths of sound waves, any electrons' heat and a film's interfaces are left out.", "known_error": "It usually reads low, and it failed its check on films. For about 55 bulk oxide glasses at room temperature, it gave a median 0.8 of the measured value, and 0.65 to 1.1 for eight in ten. About a quarter of those were measured as diffusivities, which we multiplied by our own heat capacities. For 19 oxide and nitride films the median was 0.8 too, but that range was 0.5 to 1.6, and it predicted the changes between one laboratory's films no better than assuming none. In–Zn and In–Ga–Zn oxides read 0.45 to 0.75, and no oxide of Hf or Zr could be checked. Other temperatures are nearly unchecked, and the cold values can be much lower still, as Si₃N₄'s was at 100 K.", "cautions": ["Some of these results are doubtful; see the notes after them."], "at_300_k_w_per_m_k": 0.889, "along_x_y_and_z_at_300_k_w_per_m_k": [0.874, 0.888, 0.905], "by_temperature_w_per_m_k": {"100 K": 0.421, "150 K": 0.597, "200 K": 0.726, "250 K": 0.82, "300 K": 0.889, "400 K": 0.979, "500 K": 1.03, "600 K": 1.06}, "notes_on_the_results": {"cautions": ["In this cell, some interpolated modes away from Γ are imaginary, and are left out."]}}, "dielectric_response": {"method": "Perturbation theory in r²SCAN+rVV10 by our DFT code, on a shifted 2×2×2 mesh, with the ions' part from the harmonic modes at Γ. One soft mode can dominate that part in a cell.", "known_error": "These weren't themselves checked against measurements. In 356 oxide cells both constants were a median 2% above those of a method in VASP, whose static constant erred by about 25% against measured oxides. That one was 1.6 to 1.8 times too high for five of nine films with much La or Zr, and only 0.4 to 0.6 of the four highest measured constants, those of Nb₂O₅, SrTa₂O₆, LaLuO₃ and a bismuth borate.", "electronic_dielectric_constant": 4.23, "static_dielectric_constant": 19.9, "mean_born_charges_e": {"La": 4.39, "O": -2.31, "Si": 3.81, "Ti": 4.76}}, "run_times": ["r²SCAN+rVV10 relaxation, perturbation theory with a field and Allen–Feldman sums in our DFT code (97 atoms): 495 s on 16 vCPUs (AMD EPYC)."]}